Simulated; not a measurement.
{"formula": "Rb2Ti4H3F21", "space_group": "P-1", "property": "elastic stiffness", "method": {"name": "r²SCAN, from the stresses under strains of about 1% with the atoms relaxed, at 0 K", "program": "dft", "known_error": "In our tests of r²SCAN on semiconductors and insulators without moments, the bulk modulus was typically 6% from the measured one (167 crystals), and the shear modulus 4%, mostly too high (57)."}, "notes": ["The constants are the independent ones, in Voigt's notation, with x along a and y in the plane of a and b.", "The first three moduli are a polycrystal's, as Hill's means of Reuss's and Voigt's bounds, and they give the sound speeds and the Debye temperature. The hydrostatic bulk modulus is a single crystal's, in the limit of zero pressure. The minimum conductivity is Cahill's estimate of what vibrations alone would carry in the same solid fully disordered, at high temperature, and isn't the crystal's.", "An elastically stable crystal can still have unstable vibrations.", "The remaining notes are on the crystal's structure and ground state.", "The gap of a halide in r²SCAN is typically 25 to 35% too narrow, by our tests."], "caution": "Some of these results are doubtful; see the notes after them.", "values": {"bulk_modulus_GPa": 12.3, "shear_modulus_GPa": 6.7, "young_modulus_GPa": 17.0, "poisson_ratio": 0.27, "elastically_stable": true, "elastic_constants_GPa": {"C11": 22.5, "C12": 6.1, "C13": 9.3, "C22": 31.6, "C23": 7.9, "C33": 20.5, "C44": 4.9, "C55": 10.4, "C66": 7.8, "C14": 0.3, "C15": 0.0, "C16": 6.1, "C24": -2.2, "C25": 0.6, "C26": 1.1, "C34": 0.7, "C35": -0.8, "C36": 1.9, "C45": 1.1, "C46": 2.9, "C56": 1.9}, "density_g_per_cm3": 2.84, "hydrostatic_bulk_modulus_GPa": 11.1, "bulk_modulus_bounds_GPa": [11.1, 13.5], "shear_modulus_bounds_GPa": [5.4, 8.0], "universal_anisotropy_index": 2.7, "bulk_over_shear_modulus": 1.83, "young_moduli_along_x_y_z_GPa": [13.6, 26.6, 15.1], "linear_compressibilities_along_x_y_z_per_TPa": [43.6, 21.3, 25.3], "longitudinal_sound_speed_km_per_s": 2.73, "transverse_sound_speed_km_per_s": 1.54, "mean_sound_speed_km_per_s": 1.71, "debye_temperature_K": 207, "minimum_lattice_thermal_conductivity_W_per_m_K": 0.53}, "structure": {"cell": {"a": 10.182, "b": 10.404, "c": 10.501, "alpha": 89.9, "beta": 66.77, "gamma": 63.43}, "sites": [["Rb", "2i", 0.085, 0.1617, 0.358], ["Rb", "2i", 0.3248, 0.0817, 0.8944], ["Ti", "2i", 0.2006, 0.4015, 0.6067], ["Ti", "2i", 0.2163, 0.692, 0.8356], ["Ti", "2i", 0.3203, 0.5767, 0.2779], ["Ti", "2i", 0.3385, 0.8626, 0.5092], ["H", "2i", 0.1422, 0.4734, 1.0252], ["H", "2i", 0.3474, 0.8146, 0.1142], ["H", "2i", 0.3474, 0.2674, 0.1606], ["F", "2i", -0.0026, 0.5337, 0.6424], ["F", "2i", 0.0075, 0.8218, 0.8767], ["F", "2i", 0.1067, 0.6907, 0.3386], ["F", "2i", 0.1224, 0.979, 0.5651], ["F", "2i", 0.1643, 0.3073, 0.7462], ["F", "2i", 0.1695, 0.6145, 0.9903], ["F", "2i", 0.1411, 0.384, 0.0376], ["F", "2i", 0.2003, 0.5469, 0.7303], ["F", "2i", 0.2385, 0.2704, 0.4702], ["F", "2i", 0.2625, 0.8177, 0.8982], ["F", "2i", 0.2769, 0.507, 0.4545], ["F", "2i", 0.2822, 0.7444, 0.6475], ["F", "2i", 0.33, 0.9126, 0.1205], ["F", "2i", 0.3415, 0.4174, 0.1849], ["F", "2i", 0.3238, 0.7292, 0.3835], ["F", "2i", 0.3593, 0.9592, 0.6325], ["F", "2i", 0.3609, 0.1712, 0.1452], ["F", "2i", 0.3805, 0.6528, 0.1224], ["F", "2i", 0.4003, 0.9436, 0.3621], ["F", "2i", 0.4387, 0.297, 0.558], ["F", "2i", 0.4474, 0.5395, 0.7594]], "relaxed_in": "r²SCAN", "starting_structure": "a calculated one from the Materials Project"}, "ground_state": {"method": "r²SCAN", "program": "dft", "energy_above_hull_meV_per_atom": 0, "magnetic_order": "none"}, "notes_on_the_results": {"notes": ["The crystal is so anisotropic that its polycrystal's shear modulus, and what follows from that, is only a rough guide.", "The remaining notes are on the crystal's structure and ground state.", "The crystal's relaxation moved far from the starting structure."]}, "run_times": {"this_property": ["r²SCAN relaxation in a fixed cell for the elastic constants, 13 runs (60 atoms, 3×3×3 k-mesh): from 61 s (7 steps) to 4.7 min (8 steps) on 16 vCPUs, summing to 28 min."]}}